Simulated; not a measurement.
{"formula": "SrNi2V2O8", "space_group": "I4_1cd", "property": "surface energy and band edges", "of": {"face": "(2 1 1)", "terminations": ["half a plane of O, with O at 0.40 Å, O (out of VO3) at 0.64 Å, O at 0.98 Å, O at 1.13 Å, O at 1.49 Å, V at 1.58 Å, V at 1.67 Å, SrO at 1.91 Å, NiVO (out of NiVO2) at 2.10 Å, 2 O (out of 3 O) at 2.44 Å and V at 2.63 Å beneath it as cut", "O (out of 3 O), with O (out of NiVO2) at 0.36 Å, O at 0.74 Å, 2 O at 1.28 Å, SrV2O at 1.71 Å, VO2 (out of VO3) at 1.97 Å, Ni at 2.26 Å, O at 2.37 Å, half a plane of O at 2.45 Å and O at 2.72 Å beneath it as cut"]}, "method": {"name": "r²SCAN+U (U = 2.4 eV on Ni and 1 eV on V) on a slab", "program": "dft"}, "notes": ["The cut isn't flat, but goes round some atoms.", "The slab's two sides differ, so its energy and stress are their means, and any pair of numbers is in the order of the terminations.", "With a U, the d or f electrons at a face may have several states, and no other was sought.", "The slab is bare and stoichiometric. A learned potential (PET-OMat) chose its cut and starting positions, from which r²SCAN+U relaxed it, with its middle held.", "The remaining notes are on the crystal's structure and ground state.", "In our tests on oxides of divalent Mn or Ni, the gap in r²SCAN with a U was mostly too narrow, by up to 1.8 eV.", "r²SCAN+U can choose the wrong magnetic order, or give one to a crystal that really has none."], "caution": "Some of these results are doubtful; see the notes after them.", "values": {"mean_surface_energy_J_per_m2": null, "ionisation_energy_eV": null, "electron_affinity_eV": null}, "structure": {"cell": {"a": 12.179, "c": 8.335}, "sites": [["Sr", "8a", 0, 0, 0], ["Ni", "16b", 0.1666, 0.17, 0.2809], ["V", "16b", 0.0797, 0.2592, 0.9097], ["O", "16b", 0.0037, 0.3521, 0.5035], ["O", "16b", 0.0015, 0.171, 0.3088], ["O", "16b", 0.1605, 0.3314, 0.7741], ["O", "16b", 0.1573, 0.1795, 0.0401]], "relaxed_in": "r²SCAN+U (U = 2.4 eV on Ni and 1 eV on V)", "starting_structure": "a measured one from the Crystallography Open Database", "slab": {"atoms": 260, "thickness_A": 22.8, "surface_cell": {"a": 9.57, "b": 14.76, "gamma": 73.8}}}, "ground_state": {"method": "r²SCAN+U", "program": "dft", "energy_above_hull_meV_per_atom": 0, "magnetic_order": "antiferromagnetic"}, "notes_on_the_results": {"notes": ["More than 3.5 Å below the face, neighbouring atoms move 0.6 Å against each other as the slab relaxes, so it may no longer be a piece of this crystal. So its figures are unreliable, and none is given as a value.", "The cut breaks 13.3 Ni–O (2.01 to 2.11 Å) and 11.1 Sr–O (2.62 to 2.93 Å) bonds per nm², besides 2.2 Sr–O (3.31 Å) contacts, for the two new faces together."], "on_the_method": {"known_error": "None applies, since it gives no value."}}, "run_times": {"this_property": ["The learned potential PET-OMat, first guess at the structure, which DFT may not use (52 atoms): 14 s on 4 vCPUs (AMD EPYC).", "The learned potential PET-OMat, screening and relaxations of candidate slabs, 8 runs: from 8 s (at most 96 atoms) to 13 min (at most 200 atoms, 8 faces) on 16 vCPUs, summing to 25 min.", "r²SCAN+U single point, 17 runs (spin-polarised): from 37 s (104 atoms, 2 k-points, cell with vacuum) to 22 min (260 atoms, 6 k-points, cell with vacuum) on 16 vCPUs, summing to 2.1 h.", "r²SCAN+U single point, 6 runs (spin-polarised, cell with vacuum): from 13 min (260 atoms, 6 k-points) to 50 min (156 atoms, 35 k-points) on 32 vCPUs, summing to 3.2 h.", "r²SCAN+U relaxation in a fixed cell, 5 runs (4 k-points, spin-polarised, cell with vacuum): from 1.9 min (104 atoms, 5 steps) to 17 min (156 atoms, 6 steps) on 16 vCPUs, summing to 34 min.", "r²SCAN+U relaxation in a fixed cell (260 atoms, 4 k-points, spin-polarised, cell with vacuum, 7 steps): 16 min on 32 vCPUs (Intel Xeon).", "r²SCAN+U single point with band energies, 3 runs (spin-polarised): from 43 s (52 atoms, 3×3×3 k-mesh, bands at 1 k-point) to 19 min (156 atoms, 9 k-points, bands at 17 k-points, cell with vacuum) on 16 vCPUs, summing to 28 min.", "r²SCAN+U single point with band energies (260 atoms, 6 k-points, bands at 14 k-points, spin-polarised, cell with vacuum): 17 min on 32 vCPUs (AMD EPYC).", "HSE06 single point with band energies (52 atoms, 2×2×2 k-mesh, bands at 1 k-point, spin-polarised): 86 s on 32 vCPUs (AMD EPYC).", "HSE06 single point, 2 runs (104 atoms, spin-polarised, cell with vacuum): 5.8 min (2 k-points) and 16 min (4 k-points) on 16 vCPUs.", "Together these used 183 vCPU-hours.", "These runs were for 6 cuts of its faces together."]}}